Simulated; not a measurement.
{"formula": "K2PuZrS4", "space_group": "P2/m", "property": "relaxed structure and formation energy", "method": {"name": "r²SCAN", "program": "dft", "known_error": "On compounds of Pa to Cm in our tests, with or without rVV10, it missed over 50 measured formation enthalpies by 0.07 to 0.08 eV per atom and 147 volumes by 2.2% on average."}, "notes": ["A learned potential took the relaxation's first steps, and DFT finished it. No distortion of lower symmetry was looked for, except any that an order of spins or orbitals brings, so the crystal may be unstable against one.", "The values with spin–orbit coupling rest on a further run, with no atom moved and the spins started along c. All the others leave it out. With Pa to Cm we haven't tested the coupling's effect on the formation energy against measurement, and it can differ much between functionals and between programs.", "The hull is built from a list of measured and predicted phases of these elements, in the same method. Most of those were relaxed by a learned potential and then loosely by DFT, which in a few left the potential's cell as it was.", "In our tests the cohesive energies of 22 transition metals missed by 0.4 eV per atom on average, and a compound carries its elements' errors in proportion.", "In our tests the cohesive energies of Th to Cm missed by up to 1 eV per atom.", "The density takes Pu's mass number as 244.", "The states at the Fermi level are averaged over about 0.1 eV.", "A label such as K1 counts that element's sites, in the structure's order.", "Our list of phases has no other structure of this formula, so none was compared.", "A partly filled 5f shell has several states in r²SCAN, and a calculation can end in one that is up to 0.1 eV per atom above the lowest, with another gap and another ranking of the magnetic orders. In our tests, r²SCAN's volumes for metals with moments on plutonium ran from 6% too small to 10% too large.", "The moments on plutonium are the spins alone, without the orbital moment, which opposes the spin and is usually as large or larger. The real moments on plutonium, and their order, may be quite different, and in many such metals they vanish. With five 5f electrons plutonium's real moment is about 1 μB at most, and with six it is zero, so a larger spin here doesn't mean a larger real moment.", "Plutonium has no stable isotope, so this crystal is radioactive.", "DFT can miss strong correlation in the 5f bands of plutonium, so the real states at the Fermi level may be quite different.", "r²SCAN can give a metal moments that are too large, or that the real one lacks, and can choose the wrong order."], "caution": "Some of these results are doubtful; see the notes after them.", "structure": {"cell": {"a": 6.946, "b": 3.936, "c": 7.658, "beta": 107.08}, "sites": [["K", "1a", 0, 0, 0], ["K", "1e", 0.5, 0.5, 0], ["Pu", "1f", 0, 0.5, 0.5], ["Zr", "1g", 0.5, 0, 0.5], ["S", "2m", 0.255, 0, 0.7045], ["S", "2n", 0.2836, 0.5, 0.3013]], "relaxed_in": "r²SCAN", "before_relaxation": {"source": "a calculated one from the Alexandria database", "space_group": "P2/m", "cell": {"a": 6.853, "b": 3.941, "c": 7.723, "beta": 107.03}, "sites": [["K", "1a", 0, 0, 0], ["K", "1e", 0.5, 0.5, 0], ["Pu", "1f", 0, 0.5, 0.5], ["Zr", "1g", 0.5, 0, 0.5], ["S", "2m", 0.2497, 0, 0.702], ["S", "2n", 0.2809, 0.5, 0.3012]]}}, "values": {"formation_energy_eV_per_atom": -1.854, "energy_above_hull_meV_per_atom": 23, "cohesive_energy_eV_per_atom": 4.66, "band_gap_eV": 0.0, "states_at_fermi_level_per_eV_per_atom": 0.4, "unenhanced_sommerfeld_coefficient_mJ_per_K2_per_mol_of_atoms": 0.94, "density_g_per_cm3": 4.49, "volume_Å3_per_atom": 25.02, "magnetic_order": "antiferromagnetic", "kind_of_order_is_decided_in_this_method": false, "net_moment_μB_per_formula_unit": 0.0, "formation_energy_with_spin_orbit_eV_per_atom": -1.841, "band_gap_with_spin_orbit_eV": 0.0, "states_at_fermi_level_with_spin_orbit_per_eV_per_atom": 0.41, "dimensions_of_bonding": 3, "is_polar": false, "nearest_neighbours_Å": {"Zr–S": 2.63, "Pu–S": 2.8, "K–S": 3.1}, "neighbours": {"K1": "6 S (4 at 3.23 and 2 at 3.26 Å) [KS₆ octahedron, angles 75 to 105°]", "K2": "6 S at 3.10 Å [KS₆ octahedron, angles 75 to 105°]", "Pu": "6 S (4 at 2.80 and 2 at 2.82 Å) [PuS₆ octahedron, angles 83 to 97°]", "Zr": "6 S (2 at 2.63 and 4 at 2.67 Å) [ZrS₆ octahedron, angles 85 to 95°]", "S1": "1 Zr at 2.63 Å, 2 Pu at 2.80 Å and 3 K (2 at 3.10 and 1 at 3.26 Å)", "S2": "2 Zr at 2.67 Å, 1 Pu at 2.82 Å and 3 K (1 at 3.10 and 2 at 3.23 Å)"}, "shortest_distances_of_other_pairs_Å": {"K–K": 3.94, "Pu–Pu": 3.94, "Zr–Zr": 3.94, "Pu–Zr": 3.99}, "lowest_mixture_of_other_formulas": [{"formula": "KPuS2", "space_group": "R-3m", "share_of_atoms": 0.5, "formation_energy_eV_per_atom": -1.993, "structure_is_by_analogy": true}, {"formula": "K2ZrS3", "space_group": "C2/m", "share_of_atoms": 0.375, "formation_energy_eV_per_atom": -1.727, "structure_is_by_analogy": true}, {"formula": "ZrS", "space_group": "P-6m2", "share_of_atoms": 0.125, "formation_energy_eV_per_atom": -1.859, "structure_is_by_analogy": true}], "energy_above_that_mixture_meV_per_atom": 23}, "notes_on_the_results": {"notes": ["Through its 6 S, Pu shares edges with 2 Pu and 4 Zr. Through its 6 S, Zr shares edges with 4 Pu and 2 Zr. That count leaves out K.", "The formation energy is relative to bcc K, distorted δ-Pu (not its usual form, antiferromagnetic in r²SCAN, unlike the real metal), ω-Zr (lower in r²SCAN than its usual form) and orthorhombic S₈.", "The magnetic order is undecided, since the lowest states are too close to rank with confidence."]}, "run_times": {"relaxation_and_ground_state": ["The learned potential PET-OMat, first guess at the structure, which DFT may not use (8 atoms): 12 s on 4 vCPUs (Intel Xeon).", "r²SCAN single point, 7 runs (8 atoms, spin-polarised): from 43 s (160 k-points, light settings) to 4.4 min (168 k-points, light settings) on 4 vCPUs (Intel Xeon), summing to 16 min.", "r²SCAN single point, 14 runs (spin-polarised): from 9 s (16 atoms, 80 k-points, light settings) to 41 min (32 atoms, 126 k-points) on 16 vCPUs, summing to 61 min.", "r²SCAN single point, 2 runs (32 atoms, 120 k-points, spin-polarised): 10 to 11 min each on 32 vCPUs (Intel Xeon).", "r²SCAN relaxation, 2 runs (spin-polarised): 2.6 min (8 atoms, 200 k-points, 7 steps) and 5.7 min (32 atoms, 48 k-points, 4 steps) on 16 vCPUs (Intel Xeon).", "r²SCAN relaxation (32 atoms, 48 k-points, spin-polarised, 4 steps): 11 min on 32 vCPUs (Intel Xeon).", "r²SCAN single point with band energies (16 atoms, 252 k-points, bands at 182 k-points, spin-polarised): 3.8 min on 16 vCPUs (AMD EPYC).", "r²SCAN single point with density of states (16 atoms, 70 k-points, 560-point k-mesh for the density of states, spin-polarised): 2.2 min on 16 vCPUs (Intel Xeon).", "r²SCAN+SOC single point with density of states (16 atoms, 70 k-points, 560-point k-mesh for the density of states): 24 min on 16 vCPUs (Intel Xeon).", "Together these used 44 vCPU-hours."]}}